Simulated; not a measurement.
{"formula": "Mg4ScNb3N8", "space_group": "R-3m", "property": "optical response and colour of a metal", "method": {"name": "r²SCAN", "program": "dft", "known_error": "In our tests on 21 metals, its reflectance near 633 nm missed the measured one by 4 percentage points in the median, but by 19 to 28 in copper, TiN and AuAl₂, and in an earlier test by 38 in VN."}, "notes": ["The spectrum is that of independent particles, without local fields or spin–orbit coupling. The free electrons' damping isn't calculated, but taken as 0.1 eV. The transitions between bands are smeared by 0.1 eV, and their lifetimes, which would smooth peaks and dips, are left out.", "A reflectance is a flat surface's at normal incidence, and the colour is that of its mirror reflection in daylight. They and ε are means over polarisations. The film is free-standing and has that mean ε, and the sunlight is AM1.5G. The sphere is far smaller than the wavelength, and a value for a range is a mean over photon energy.", "The lowest plasmon is taken as the first energy at which ε₁ rises through zero with an ε₂ under 2, or under 5 if that zero is sharp. The strongest peak of energy loss can lie far higher."], "values": {"unscreened_plasma_energy_of_free_electrons_eV": 3.82, "least_unscreened_plasma_energy_over_polarisations_eV": 2.71, "polarisation_of_plasmon_and_onset": "across c", "lowest_plasmon_eV": 1.57, "interband_onset_eV": null, "width_of_clear_window_above_plasmon_eV": 0.84, "reflectance_percent": {"450 nm": 34, "550 nm": 22, "633 nm": 15, "650 nm": 13}, "permittivity_at_633_nm": {"ε1": 5.1, "ε2": 0.39}, "interband_ε2": {"0.5 eV": 4.2, "0.75 eV": 4.8, "1 eV": 3.3, "1.25 eV": 1.2, "1.5 eV": 0.4, "2 eV": 0.2, "3 eV": 9.2, "5 eV": 4.0}, "colour_CIELAB": {"L*": 54, "a*": -3, "b*": -18, "C*": 18}, "sunlight_absorbed_by_an_opaque_piece_percent": 63, "daylight_through_a_10_nm_film_percent": 82, "width_of_hyperbolic_range_eV": 0.28, "absorption_of_a_small_sphere_in_water_um2_per_um3": {"400 to 700 nm": 4.3, "700 to 1350 nm": 18}, "mean_interband_ε2_from_800_to_2500_nm": 2.7}, "structure": {"cell": {"a": 6.178, "c": 15.298}, "sites": [["Mg", "3a", 0, 0, 0], ["Mg", "9e", 0.5, 0, 0], ["Sc", "3b", 0, 0, 0.5], ["Nb", "9d", 0.5, 0, 0.5], ["N", "6c", 0, 0, 0.2476], ["N", "18h", 0.1629, 0.8371, 0.0871]], "relaxed_in": "r²SCAN", "starting_structure": "a calculated one from the Alexandria database"}, "ground_state": {"method": "r²SCAN", "program": "dft", "energy_above_hull_meV_per_atom": 57, "magnetic_order": "none"}, "notes_on_the_results": {"notes": ["The free electrons' plasma energy is 3.82 eV (4.3 across c and 2.7 along c). The plasmon is given for light polarised across c, where the crystal conducts best. With the transitions between bands, the lowest plasmon lies at 1.57 eV, where that polarisation's ε₁ rises through zero and ε₂, with the free electrons' part, is 0.83. By axis, the lowest plasmons are: 1.57 eV across c and 1.10 eV along c.", "Up to 8 eV, the mean ε₂ of the transitions between bands has local peaks of 6.6 at 0.8 eV and 9.2 at 3.1 eV. For light polarised across c, the ε₂ of the transitions between bands is already over 1 at 0.3 eV, the lowest energy that is looked at, so no onset is given. But it falls under 1 higher up. Counting only energies below 5 eV, it stays there longest from 1.34 eV, and that stretch ends at 2.41 eV. It stays under 1 from the plasmon up to 2.41 eV, which is a clear window of 0.84 eV.", "At 633 nm, depending on the polarisation, it reflects 13% across c and 18% along c, a contrast of 4 points by the unrounded values.", "Between 0.5 and 5 eV, a small sphere of it in water absorbs with its most prominent peak at 1.37 eV, where its cross-section for each volume is 63 μm² per μm³ and ε is −3.4 + 1.6i for the polarisation that absorbs most. The sphere's plasmon needs ε₁ near −3.5 and a small ε₂.", "From 1.22 eV to 1.50 eV the crystal is hyperbolic: ε₁ is negative for one polarisation and positive for another, and in both larger in size than ε₂. The loss matters least at 1.32 eV, where ε is −4.4 + 1.8i across c and 2.2 + 0.85i along c. Its lower end is set by the positive ε₁, and just beyond it ε is 1.2 + 1.3i along c. Its upper end is set by the negative ε₁, and just beyond it ε is −0.91 + 0.99i across c.", "The remaining notes are on the crystal's structure and ground state.", "The ground state's Fermi level lies about 1.1 eV above a gap of about 0.5 eV, with 2 electrons between them for every 16 atoms."]}, "run_times": {"this_property": ["r²SCAN single point with independent-particle optics (16 atoms, 7×7×7 k-mesh, 144 bands, k·p interpolation between the k-points): 86 s on 4 vCPUs (AMD EPYC)."]}}